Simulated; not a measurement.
{"material": "amorphous SiO₂/largely crystalline HfO₂ with an oxide layer of 75% Eu and 25% La", "family": "dipole layers between amorphous silica and largely crystalline hafnia", "design": {"dopant": "Eu", "codopant": "La", "share": 25}, "added_cations_1e14_per_cm2": {"Eu": 5.44, "La": 1.81}, "method": "Learned potentials made this structure. NEP89 quenched the two films, and PET-MAD relaxed them, and then, with every mass set to 25 u, melted the middle of the stack at 5000 K, held it at 3200 K for 4.5 ps, cooled it to 1400 K in 9 ps and then to 100 K, and relaxed it. r²SCAN in VASP at 420 eV (PAW, Γ point, dipole correction) then relaxed it for up to 12 steps, towards 0.12 eV/Å. Atoms tagged 0 stayed where the potentials put them, and those tagged 2 moved as one body. A threshold shift is the vacuum step of a blank, which is the same stack with a layer of HfO₂, less this stack's. The learned potential is poor for open 4f shells, so it melted Y in place of Eu, and only the DFT relaxation tells the two apart. There Eu is trivalent, with its 4f electrons held in the core, so their levels are left out of the gap. Our DFT code has no PAW file of Eu, Gd or Yb with 4f in the core, so VASP calculated these cells. The undoped ones are our DFT code's.", "check_against_measurements": "This method missed its check: for six elements, differences between mean shifts were 0.32 V off, where 0.25 was allowed and predicting no change gives 0.44. That supports a large change's direction, and not its size. The other quantities are unchecked. No measured shift was compared for Eu.", "limits": "There is no silicon channel, gate metal or fixed charge, and the layer was put at the interface by hand. The potentials have no explicit long-range electrostatics. PET-MAD's energies favour large dipoles more than r²SCAN's do, so it probably exaggerates differences between layers. The slab's free faces can set its gap. The melt's height is fixed by an assumed volume for each oxide, which the added thickness mostly repeats.", "note": "This is one small glass. Its step scatters from glass to glass by 0.6 to 1.2 V, depending on the layer, so only the mean of many is a prediction. A state's shares are of its weight inside VASP's PAW spheres, and another division would give other shares.", "zero_of_the_shifts": "The blank only adds HfO₂ to HfO₂, which should shift nothing, yet its vacuum step lies 0.26 ± 0.05 V from that of the stack with no layer, for an unknown cause. So the zero of these shifts is unsure by about that much, and those from the blank were mostly more negative than the measured ones.", "threshold_shift_of_all_cells_V": {"mean": -0.453, "standard_error": 0.068, "cells": 128, "mean_from_the_stack_with_no_layer": -0.188}, "r2SCAN": {"vacuum_step_hafnia_less_silica_eV": -0.795, "slab_gap_eV": 4.017, "highest_filled_state_shares": {"O": 0.87, "Si": 0.0, "Hf": 0.07, "La": 0.05, "Eu": 0.02}, "lowest_empty_state_shares": {"O": 0.16, "Si": 0.0, "Hf": 0.77, "La": 0.03, "Eu": 0.04}, "threshold_shift_V": -0.882, "largest_force_left_eV_per_angstrom": 0.251, "dopants": {"Eu": {"effective_coordination_number": 5.35, "oxygen_bond_angstrom": 2.29, "share_of_its_oxygens_on_Si": 0.44, "share_of_its_oxygens_on_Hf": 0.56}, "La": {"effective_coordination_number": 4.51, "oxygen_bond_angstrom": 2.357, "share_of_its_oxygens_on_Si": 0.55, "share_of_its_oxygens_on_Hf": 0.45}}, "Si_O_Si_bridges": 43, "oxygens_on_one_Si": 10, "O_O_bonds": 0}, "structure_from_the_learned_potentials": {"cell_angstrom": [10.5, 10.5, 29.0], "elements": "O O O O Si O O Si Si Si O O Si O O O O Si Si O O O O O Si Si O Si O O O O O Si Si Si O Si Si Si Si O O O O O O Si O O O O O O O O O O Si Si Si O O Si O O Si O O O Si O O O Hf O O Hf O O O Hf O O Hf O Hf Hf O O O O Hf Hf Hf O O O Hf Hf O O O O O O O Hf Hf Hf Hf O O Hf Hf O O O O Hf O O Hf Hf O Hf O Hf O O O Hf O O O O O O Hf O O O O O La Eu Eu O O O O O O O Eu O O O La Eu Eu Eu O O", "tags": "01001011111001110110111010011010100000000111001001101010000100000110111021211212122221222112111221122222221111111222111112112112121212122222121111111111111111111111", "positions_angstrom": [[6.782, 2.084, 7.415], [8.897, 8.054, 10.958], [2.41, 1.189, 8.213], [6.141, 0.869, 5.176], [1.663, 6.569, 13.505], [6.708, 7.78, 6.444], [5.772, 6.714, 12.538], [10.491, 0.24, 11.285], [10.343, 5.465, 9.659], [6.619, 6.743, 13.977], [2.463, 2.981, 11.894], [4.824, 8.987, 5.297], [7.979, 6.825, 6.862], [5.113, 2.618, 11.738], [4.695, 5.798, 10.127], [0.545, 6.826, 10.235], [10.348, 5.186, 8.098], [2.382, 0.443, 9.623], [8.158, 7.18, 9.77], [9.706, 1.882, 7.818], [1.167, 1.031, 10.521], [0.182, 7.069, 12.879], [8.753, 5.653, 10.065], [5.014, 4.557, 7.613], [6.245, 1.473, 11.436], [10.426, 5.354, 6.482], [1.465, 5.712, 6.03], [1.366, 4.192, 11.847], [2.197, 9.389, 9.22], [2.702, 5.34, 8.308], [0.602, 4.262, 10.42], [10.083, 3.88, 5.926], [10.059, 0.667, 12.766], [9.359, 0.531, 8.652], [7.016, 2.098, 5.803], [4.957, 0.007, 5.904], [5.346, 5.989, 5.354], [6.513, 0.741, 8.272], [1.21, 9.049, 7.936], [5.143, 7.518, 5.964], [9.977, 2.309, 6.272], [6.609, 7.376, 10.046], [0.58, 9.231, 11.427], [1.696, 5.887, 14.988], [9.336, 6.486, 5.987], [7.905, 10.429, 8.291], [3.611, 0.932, 10.567], [2.366, 6.455, 7.181], [0.948, 1.643, 5.937], [5.918, 0.107, 12.266], [6.262, 1.195, 9.818], [7.331, 5.355, 7.051], [2.607, 7.856, 13.641], [8.602, 1.874, 5.463], [3.765, 3.458, 9.629], [1.222, 7.476, 7.726], [6.362, 3.542, 5.402], [3.753, 7.246, 6.827], [2.174, 0.802, 6.617], [5.297, 7.068, 10.994], [5.979, 4.816, 6.332], [10.334, 9.829, 8.211], [5.356, 10.391, 7.502], [4.13, 4.898, 8.929], [1.809, 9.721, 6.588], [4.29, 8.274, 11.074], [3.727, 2.553, 10.947], [3.577, 0.885, 5.796], [9.264, 0.574, 10.275], [2.145, 5.509, 12.346], [10.443, 7.756, 11.426], [8.545, 7.534, 8.182], [7.685, 5.574, 21.998], [4.367, 2.179, 18.102], [2.433, 6.693, 22.294], [2.429, 6.995, 20.174], [1.76, 3.699, 18.867], [9.435, 1.441, 22.296], [9.256, 6.734, 20.176], [7.683, 8.1, 21.806], [0.528, 7.465, 18.14], [4.183, 4.109, 23.394], [4.175, 2.853, 21.811], [5.934, 8.066, 23.757], [2.433, 1.444, 22.296], [4.824, 1.991, 15.207], [5.935, 6.692, 22.289], [4.182, 9.358, 23.392], [2.436, 5.259, 23.824], [2.736, 1.623, 20.126], [3.784, 4.855, 17.76], [0.68, 8.099, 21.808], [7.558, 8.182, 19.644], [3.325, 0.669, 15.572], [3.845, 3.541, 19.366], [5.936, 5.257, 23.818], [0.681, 2.85, 21.813], [10.262, 1.928, 17.72], [6.041, 1.742, 16.637], [5.934, 1.442, 22.294], [9.434, 2.814, 23.766], [2.431, 8.066, 23.764], [5.933, 0.006, 23.821], [2.434, 0.008, 23.822], [4.183, 0.327, 22.002], [7.683, 2.85, 21.81], [9.274, 2.589, 14.93], [9.523, 6.066, 18.342], [7.383, 2.994, 19.76], [0.816, 2.076, 19.536], [4.45, 0.364, 19.272], [5.705, 9.326, 19.759], [9.338, 9.264, 19.957], [0.683, 9.355, 23.393], [7.684, 9.354, 23.391], [9.434, 0.004, 23.822], [6.952, 3.654, 16.541], [2.999, 9.4, 19.438], [6.0, 6.815, 20.174], [9.142, 0.262, 18.618], [5.823, 4.17, 19.374], [7.684, 0.325, 22.004], [4.255, 7.772, 19.666], [8.962, 3.203, 16.857], [9.433, 8.063, 23.76], [0.968, 8.614, 19.701], [4.741, 7.557, 17.695], [7.685, 4.108, 23.391], [5.9, 1.549, 20.211], [9.433, 5.257, 23.82], [8.712, 4.2, 18.827], [0.684, 4.106, 23.397], [2.134, 9.869, 16.472], [5.933, 2.817, 23.762], [7.773, 9.432, 17.973], [0.684, 0.323, 22.003], [0.686, 5.572, 22.004], [2.432, 2.817, 23.768], [9.436, 6.691, 22.291], [4.175, 8.102, 21.808], [9.325, 1.668, 20.184], [4.183, 5.576, 22.003], [7.698, 1.77, 18.127], [7.168, 0.387, 15.649], [7.846, 10.431, 13.58], [5.881, 5.503, 17.384], [0.891, 1.943, 13.99], [0.702, 0.063, 19.02], [0.222, 3.758, 12.903], [7.691, 5.548, 13.86], [4.994, 0.013, 17.328], [5.728, 6.601, 15.362], [7.744, 6.827, 17.919], [7.25, 8.259, 14.227], [6.248, 8.85, 16.327], [10.207, 4.788, 16.828], [2.565, 0.537, 13.728], [7.573, 2.07, 12.161], [2.862, 7.903, 16.117], [3.912, 9.496, 12.797], [8.517, 3.743, 13.238], [1.902, 4.298, 16.656], [2.035, 2.379, 15.738], [4.459, 9.432, 14.966]]}, "structure_after_r2SCAN": {"cell_angstrom": [10.5, 10.5, 29.0], "elements": "O O O O Si O O Si Si Si O O Si O O O O Si Si O O O O O Si Si O Si O O O O O Si Si Si O Si Si Si Si O O O O O O Si O O O O O O O O O O Si Si Si O O Si O O Si O O O Si O O O Hf O O Hf O O O Hf O O Hf O Hf Hf O O O O Hf Hf Hf O O O Hf Hf O O O O O O O Hf Hf Hf Hf O O Hf Hf O O O O Hf O O Hf Hf O Hf O Hf O O O Hf O O O O O O Hf O O O O O La Eu Eu O O O O O O O Eu O O O La Eu Eu Eu O O", "tags": "01001011111001110110111010011010100000000111001001101010000100000110111021211212122221222112111221122222221111111222111112112112121212122222121111111111111111111111", "positions_angstrom": [[6.782, 2.084, 7.415], [8.899, 8.066, 10.935], [2.41, 1.189, 8.213], [6.141, 0.869, 5.176], [1.712, 6.636, 13.418], [6.708, 7.78, 6.444], [5.615, 6.942, 12.476], [10.536, 0.266, 11.265], [10.363, 5.48, 9.65], [6.638, 6.837, 13.796], [2.512, 3.036, 11.881], [4.824, 8.987, 5.297], [7.979, 6.825, 6.862], [5.15, 2.624, 11.738], [4.684, 5.812, 10.106], [0.546, 6.862, 10.19], [10.348, 5.186, 8.098], [2.414, 0.442, 9.617], [8.169, 7.17, 9.763], [9.706, 1.882, 7.818], [1.207, 1.055, 10.508], [0.191, 7.056, 12.828], [8.777, 5.649, 10.073], [5.014, 4.557, 7.613], [6.299, 1.51, 11.392], [10.426, 5.354, 6.482], [1.465, 5.712, 6.03], [1.449, 4.274, 11.796], [2.197, 9.396, 9.212], [2.702, 5.34, 8.308], [0.678, 4.295, 10.373], [10.083, 3.88, 5.926], [10.149, 0.724, 12.74], [9.359, 0.531, 8.652], [7.016, 2.098, 5.803], [4.957, 0.007, 5.904], [5.346, 5.989, 5.354], [6.513, 0.741, 8.272], [1.21, 9.049, 7.936], [5.143, 7.518, 5.964], [9.977, 2.309, 6.272], [6.62, 7.352, 9.99], [0.585, 9.248, 11.402], [1.8, 5.962, 14.888], [9.336, 6.486, 5.987], [7.905, 10.429, 8.291], [3.642, 0.941, 10.555], [2.366, 6.455, 7.181], [0.948, 1.643, 5.937], [6.039, 0.118, 12.186], [6.247, 1.243, 9.782], [7.331, 5.355, 7.051], [2.572, 7.978, 13.532], [8.602, 1.874, 5.463], [3.792, 3.456, 9.622], [1.222, 7.476, 7.726], [6.362, 3.542, 5.402], [3.753, 7.246, 6.827], [2.174, 0.802, 6.617], [5.254, 7.143, 10.874], [5.979, 4.816, 6.332], [10.334, 9.829, 8.211], [5.356, 10.391, 7.502], [4.13, 4.898, 8.929], [1.809, 9.721, 6.588], [4.278, 8.371, 10.777], [3.765, 2.56, 10.945], [3.577, 0.885, 5.796], [9.292, 0.578, 10.272], [2.235, 5.606, 12.241], [10.447, 7.776, 11.394], [8.545, 7.534, 8.182], [7.912, 5.566, 21.766], [4.61, 2.26, 17.976], [2.66, 6.685, 22.063], [2.617, 7.006, 19.967], [1.991, 3.706, 18.782], [9.662, 1.433, 22.064], [9.552, 6.778, 19.965], [7.91, 8.092, 21.574], [0.755, 7.525, 17.888], [4.41, 4.101, 23.163], [4.402, 2.845, 21.58], [6.16, 8.058, 23.526], [2.66, 1.436, 22.064], [5.034, 2.074, 15.053], [6.162, 6.684, 22.058], [4.41, 9.35, 23.161], [2.663, 5.251, 23.593], [2.959, 1.597, 19.93], [4.007, 4.945, 17.792], [0.907, 8.091, 21.577], [7.748, 8.275, 19.443], [3.53, 0.752, 15.407], [4.077, 3.562, 19.294], [6.164, 5.25, 23.587], [0.908, 2.842, 21.582], [10.487, 2.008, 17.565], [6.217, 1.832, 16.496], [6.161, 1.434, 22.063], [9.661, 2.806, 23.535], [2.658, 8.058, 23.532], [6.16, -0.002, 23.59], [2.662, 0.0, 23.591], [4.41, 0.319, 21.771], [7.91, 2.842, 21.579], [9.407, 2.653, 14.842], [9.71, 6.151, 18.13], [7.599, 3.006, 19.571], [1.047, 2.074, 19.349], [4.632, 0.388, 19.086], [5.876, 9.336, 19.526], [9.552, 9.302, 19.751], [0.91, 9.347, 23.162], [7.911, 9.346, 23.16], [9.661, -0.004, 23.591], [7.15, 3.713, 16.346], [3.175, 9.402, 19.207], [6.208, 6.845, 19.918], [9.376, 0.312, 18.401], [6.038, 4.16, 19.305], [7.911, 0.317, 21.773], [4.43, 7.783, 19.449], [9.145, 3.268, 16.73], [9.66, 8.055, 23.529], [1.15, 8.628, 19.503], [4.812, 7.62, 17.484], [7.912, 4.1, 23.16], [6.137, 1.533, 19.999], [9.66, 5.249, 23.589], [8.806, 4.327, 18.629], [0.911, 4.098, 23.166], [2.167, 10.066, 16.222], [6.16, 2.809, 23.531], [7.935, 9.563, 17.844], [0.911, 0.315, 21.772], [0.913, 5.564, 21.773], [2.659, 2.809, 23.536], [9.663, 6.683, 22.06], [4.402, 8.094, 21.577], [9.545, 1.691, 19.974], [4.41, 5.568, 21.772], [7.936, 1.842, 17.919], [7.312, 0.451, 15.53], [7.971, 10.473, 13.488], [6.105, 5.557, 17.318], [1.051, 2.044, 13.931], [0.906, 0.074, 18.817], [0.309, 3.898, 12.867], [7.704, 5.683, 13.482], [5.096, 0.107, 17.137], [5.882, 6.607, 15.231], [7.969, 6.987, 17.721], [7.308, 8.329, 14.041], [6.361, 8.874, 16.196], [10.39, 4.842, 16.692], [2.77, 0.669, 13.568], [7.649, 2.111, 12.049], [2.835, 8.055, 16.02], [3.986, 9.509, 12.644], [8.58, 3.815, 13.121], [2.146, 4.404, 16.588], [2.304, 2.483, 15.649], [4.533, 9.468, 14.856]]}, "run_times": ["melt and quench of 2 cells with the learned potential PET-MAD, 64 runs (164 atoms): 1,841 to 7,386 s each on 4 vCPUs (AMD EPYC, Intel Xeon).", "r²SCAN relaxation in VASP, 128 runs (164 atoms): 1,684 to 7,032 s each on 16 vCPUs (AMD EPYC, Intel Xeon).", "HSE06 single point in VASP, 4 runs (164 atoms): 1,469 to 5,395 s each on 16 vCPUs (AMD EPYC, Intel Xeon)."]}